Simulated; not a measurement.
{"material": "NiB on Si(110)", "family": "metallic compounds on silicon and germanium", "design": {"semiconductor": "Si", "face": "(110)", "contact": "NiB"}, "name": "NiB on Si(110)", "semiconductor": "Si", "semiconductor_face": "(110)", "contact": "NiB", "contact_structure": "relaxed from COD 9008947", "contact_space_group": "Cmcm", "spin": "none, so any magnetic order is left out", "terminating_element": null, "segregated_element": null, "method": "Periodic cells of alternating semiconductor and contact, each with two interfaces and its own orientation of the contact, which takes the strain. The learned potential PET-MAD chose each cell's endings and arrangement. Our DFT code then relaxed all but the semiconductor's middle in r²SCAN (PAW, 480 eV). A barrier joins r²SCAN's Fermi level to the bulk's HSE06 band edges through the electrostatic potential in that middle, with spin–orbit coupling in the valence edge. It and the interface energy are means of the cell's two interfaces. The interface energy is against the bulk semiconductor and the strained contact, whose strain energy is the learned potential's, at the chemical potentials given, which are in the middle of any range that is left free, and against the pure element for any added atoms. That with no reservoir has each cell at the potentials that favour it least, of those that the two crystals allow. A relaxation has settled once its forces are under 0.12 eV/Å and the next step promises under 0.03 eV, or once they are under 0.35 eV/Å and two steps have gained under 0.03 eV.", "check_against_measurements": {"summary": "This method failed its comparison with measurements on such contacts. Against published barriers of 12 compound contacts on Si and Ge, half of them sputtered nitrides and most with one reading, it was 0.30 eV off (root mean square). The difference between two contacts was 0.36 eV off, which is worse than the 0.26 eV of predicting none, and had the right sign in only 7 of 18 pairs that differ by 0.2 eV or more. Three of the nitrides, including the worst miss, had an amorphous layer at the interface, which the calculation lacks, but it fails without them too. SiGe and interface energies are unchecked. So these values are this method's, and aren't known to be a real contact's.", "properties": {}}, "notes": ["every interface is clean and at 0 K; the search lets the outer 3 to 4 Å of each crystal mix, which for a reactive metal can take up most or all of the contact, as that may be only 11 Å thick", "the search is short and can miss the lowest arrangement, and the barriers have no image lowering or band bending", "the k-mesh is shifted to leave out the zone's centre, so states at a band's very edge aren't sampled; a negative barrier means that the Fermi level lies in the band, and its size is rough", "VASP supplied the band edges' small steps from the k-mesh to the true extrema, and the spin–orbit shift"], "caution": "Some of these results are doubtful; see the notes after them.", "electron_barrier_eV": 0.55, "hole_barrier_eV": 0.57, "hse06_band_gap_eV": 1.12, "interface_energy_J_per_m2": 0.39, "interface_energy_with_no_reservoir_J_per_m2": 0.83, "values_are": "means over the cells", "cells_without_a_result": 0, "barrier_standard_error_eV": 0.07, "barrier_standard_error_is": "from the 0.14 eV by which such a contact's cells usually scatter", "chemical_potentials_against_the_elements_eV": {"Si": 0.0, "Ni": -0.25, "B": -0.25}, "cells": [{"contact_face": "(010)", "contact_strains_percent": [6.0, 1.5], "area_angstrom2": 83.7, "formula": "B54Ni74Si106", "electron_barrier_eV": 0.74, "hole_barrier_eV": 0.38, "interface_energy_J_per_m2": 0.18, "k_mesh": [4, 4, 1], "largest_force_eV_per_angstrom": 0.05, "relaxation_settled": true, "thickest_mixed_layer_angstrom": 1.4, "contact_atoms": 128, "contact_atoms_over_3.6_angstrom_from_the_semiconductors": 81, "structure_from_the_learned_potential": {"lattice_angstrom": [[7.693, 5.44, 0.0], [-7.693, 5.44, 0.0], [-5.236, -0.623, 37.84]], "species": ["B", "B", "B", "B", "B", "B", "B", "B", "B", "B", "B", "B", "B", "B", "B", "B", "B", "B", "Ni", "Ni", "Ni", "Ni", "Ni", "Ni", "Ni", "Ni", "Ni", "Ni", "Ni", "Ni", "Ni", "Ni", "Ni", "Ni", "Ni", "Ni", "Si", "Si", "Si", "Si", "Si", "Si", "Si", "Si", "Si", "Ni", "Si", "Si", "Si", "Si", "Si", "Si", "Si", "Si", "Si", "Si", "Si", "Si", "Si", "Si", "Si", "Si", "Si", "Si", "Si", "Si", "Si", "Si", "Si", "Si", "Si", "Si", "Si", "Si", "Si", "Si", "Si", "Si", "Si", "Si", "Si", "Si", "Si", "Si", "Si", "Si", "Si", "Si", "Si", "Si", "Si", "Si", "Si", "Si", "Si", "Si", "Si", "Si", "Si", "Si", "Si", "Si", "Si", "Si", "Si", "Si", "Si", "Si", "Si", "Si", "Si", "Si", "Si", "Si", "Si", "Si", "Si", "Si", "Si", "Si", "Si", "Si", "Si", "Si", "Si", "Si", "Si", "Si", "Si", "Si", "Si", "Si", "Si", "Si", "Ni", "Si", "Si", "Si", "Si", "Si", "Si", "Si", "Si", "Si", "Ni", "Ni", "Ni", "Ni", "Ni", "Ni", "Ni", "Ni", "Ni", "Ni", "Ni", "Ni", "Ni", "Ni", "Ni", "Ni", "Ni", "Ni", "B", "B", "B", "B", "B", "B", "B", "B", "B", "B", "B", "B", "B", "B", "B", "B", "B", "B", "Ni", "Ni", "Ni", "Ni", "Ni", "Ni", "Ni", "Ni", "Ni", "Ni", "Ni", "Ni", "Ni", "Ni", "Ni", "Ni", "Ni", "Ni", "B", "B", "B", "B", "B", "B", "B", "B", "B", "B", "B", "B", "B", "B", "B", "B", "B", "B", "Ni", "Ni", "Ni", "Ni", "Ni", "Ni", "Ni", "Ni", "Ni", "Ni", "Ni", "Ni", "Ni", "Ni", "Ni", "Ni", "Ni", "Ni"], "cartesian_positions_angstrom": [[-2.371, 2.518, -15.849], [4.518, 3.668, -15.839], [1.94, 1.877, -15.846], [-4.033, 4.884, -15.838], [1.086, 8.514, -15.834], [0.236, 4.277, -15.83], [2.803, 6.073, -15.83], [7.047, 5.524, -15.832], [-1.476, 6.708, -15.814], [0.632, 0.979, -14.914], [-5.324, 3.966, -14.887], [-1.063, 3.402, -14.882], [4.042, 7.014, -14.886], [1.543, 5.156, -14.879], [5.805, 4.607, -14.884], [-0.198, 7.623, -14.878], [3.23, 2.768, -14.863], [-2.748, 5.808, -14.851], [-4.925, 6.07, -14.38], [0.254, 9.756, -14.378], [1.884, 7.237, -14.366], [-1.6, 1.336, -14.365], [1.08, 3.052, -14.357], [3.737, 4.867, -14.344], [-2.303, 7.958, -14.337], [-3.194, 3.715, -14.329], [-0.546, 5.516, -14.322], [0.402, 1.023, -12.907], [-1.027, 3.455, -12.847], [3.91, 7.021, -12.85], [3.213, 2.726, -12.846], [-5.352, 3.779, -12.837], [1.722, 5.012, -12.834], [-2.69, 5.866, -12.845], [5.929, 4.694, -12.822], [-0.192, 7.743, -12.818], [-5.182, 5.91, -12.118], [-0.369, 5.475, -11.934], [-1.687, 1.485, -11.88], [-3.184, 3.69, -11.853], [-2.253, 8.063, -11.855], [3.817, 4.775, -11.839], [1.818, 7.187, -11.84], [1.056, 2.978, -11.788], [0.312, 9.816, -11.787], [-3.886, 6.937, -10.735], [-3.447, 5.011, -9.812], [1.747, 1.694, -9.792], [-7.553, 5.361, -9.588], [-0.1, 5.608, -9.585], [5.841, 6.59, -9.559], [3.831, 5.391, -9.551], [1.937, 6.763, -9.528], [-1.963, 6.983, -9.523], [-1.897, 2.666, -7.738], [-0.049, 4.104, -7.747], [-3.82, 4.027, -7.723], [1.891, 2.771, -7.702], [1.943, 8.152, -7.663], [0.056, 9.512, -7.646], [3.821, 4.073, -7.64], [-1.932, 8.236, -7.585], [1.922, 6.787, -5.754], [-1.917, 6.793, -5.747], [-1.909, 1.357, -5.771], [1.925, 1.372, -5.795], [-3.84, 5.439, -5.807], [0.018, 0.011, -5.752], [-0.008, 5.432, -5.782], [3.846, 5.456, -5.749], [-3.846, 4.08, -3.846], [0.0, 9.519, -3.846], [0.0, 4.08, -3.846], [3.846, 4.08, -3.846], [-1.923, 8.159, -3.846], [1.923, 2.72, -3.846], [1.923, 8.159, -3.846], [-1.923, 2.72, -3.846], [-1.923, 6.8, -1.923], [1.923, 1.36, -1.923], [1.923, 6.8, -1.923], [-1.923, 1.36, -1.923], [-7.693, 5.44, -1.923], [3.846, 5.44, -1.923], [-3.846, 5.44, -1.923], [0.0, 5.44, -1.923], [0.0, 9.519, 0.0], [3.846, 4.08, 0.0], [-3.846, 4.08, 0.0], [0.0, 4.08, 0.0], [1.923, 2.72, 0.0], [-1.923, 2.72, 0.0], [-1.923, 8.159, 0.0], [1.923, 8.159, 0.0], [1.923, 1.36, 1.923], [-1.923, 1.36, 1.923], [-1.923, 6.8, 1.923], [1.923, 6.8, 1.923], [3.846, 5.44, 1.923], [0.0, 5.44, 1.923], [-7.693, 5.44, 1.923], [-3.846, 5.44, 1.923], [3.846, 4.08, 3.846], [0.0, 4.08, 3.846], [0.0, 9.519, 3.846], [-3.846, 4.08, 3.846], [-1.923, 2.72, 3.846], [1.923, 8.159, 3.846], [1.923, 2.72, 3.846], [-1.923, 8.159, 3.846], [-1.933, 1.377, 5.808], [1.935, 6.792, 5.769], [1.927, 1.349, 5.76], [-1.944, 6.781, 5.75], [-0.015, 5.464, 5.742], [-3.853, 5.398, 5.818], [3.851, 5.447, 5.754], [0.001, 0.008, 5.764], [0.05, 9.437, 7.616], [1.87, 2.794, 7.611], [-1.925, 8.184, 7.624], [3.854, 4.06, 7.643], [-0.057, 4.095, 7.652], [1.953, 8.093, 7.737], [-3.882, 4.09, 7.833], [-1.927, 2.724, 7.806], [-0.153, 5.45, 9.55], [1.724, 1.551, 9.555], [-1.996, 6.924, 9.572], [1.94, 6.599, 9.573], [-3.997, 5.712, 9.596], [0.151, 10.665, 9.572], [3.912, 5.324, 9.604], [5.92, 6.602, 9.616], [-1.038, 3.246, 10.608], [1.313, 2.683, 11.705], [0.506, 9.525, 11.741], [4.01, 4.421, 11.817], [-2.129, 7.752, 11.817], [2.046, 6.927, 11.901], [-0.127, 5.137, 11.922], [-4.426, 5.565, 11.925], [-2.872, 3.382, 11.99], [-1.161, 1.17, 11.98], [-4.275, 7.795, 12.792], [-0.033, 7.444, 12.8], [2.588, 8.996, 12.806], [6.135, 4.392, 12.804], [1.939, 4.701, 12.824], [-6.64, 6.084, 12.85], [4.266, 6.654, 12.855], [-2.267, 5.531, 12.885], [-0.665, 3.162, 12.992], [2.161, 6.954, 14.329], [-4.536, 5.717, 14.336], [-2.069, 7.661, 14.333], [3.99, 4.533, 14.334], [0.527, 9.453, 14.341], [-2.899, 3.364, 14.356], [-1.175, 0.987, 14.353], [-0.212, 5.237, 14.366], [1.424, 2.717, 14.388], [-4.162, 7.879, 14.856], [-1.595, 9.737, 14.856], [0.09, 7.322, 14.863], [4.375, 6.69, 14.868], [-5.02, 3.646, 14.862], [-6.708, 6.079, 14.881], [1.852, 4.851, 14.881], [-2.426, 5.478, 14.88], [-0.729, 3.068, 14.946], [3.114, 5.776, 15.811], [-1.174, 6.411, 15.813], [1.383, 8.215, 15.816], [-5.411, 6.96, 15.833], [-0.316, 10.627, 15.832], [-3.722, 4.556, 15.842], [0.569, 3.962, 15.847], [-2.036, 2.164, 15.848], [-2.877, 8.81, 15.837], [-1.592, 4.282, 16.395], [3.526, 7.891, 16.378], [0.978, 6.094, 16.394], [-3.299, 6.684, 16.38], [-5.853, 4.87, 16.384], [-0.747, 8.518, 16.376], [2.702, 3.658, 16.391], [0.127, 1.831, 16.407], [5.247, 5.487, 16.381], [-2.018, 2.153, 17.895], [3.11, 5.786, 17.88], [0.553, 3.967, 17.893], [-3.726, 4.567, 17.891], [1.395, 8.206, 17.879], [-1.165, 6.394, 17.88], [-5.425, 6.979, 17.892], [-0.308, 10.617, 17.889], [-2.872, 8.808, 17.885], [-1.587, 4.268, 18.449], [3.536, 7.895, 18.442], [0.97, 6.089, 18.437], [-3.297, 6.683, 18.443], [-5.862, 4.872, 18.444], [-0.74, 8.508, 18.437], [2.685, 3.665, 18.445], [0.126, 1.846, 18.452], [5.247, 5.482, 18.441], [-2.869, 3.358, 19.395], [2.251, 6.994, 19.388], [-0.309, 5.181, 19.39], [-4.576, 5.774, 19.401], [0.547, 9.411, 19.394], [-2.019, 7.595, 19.388], [1.41, 2.756, 19.394], [-1.159, 0.943, 19.399], [3.964, 4.576, 19.39], [-2.443, 5.473, 19.951], [-5.008, 3.664, 19.952], [0.111, 7.304, 19.943], [-4.15, 7.892, 19.951], [-6.711, 6.079, 19.958], [-1.587, 9.714, 19.948], [1.828, 4.883, 19.948], [-0.727, 3.054, 19.952], [4.393, 6.686, 19.947], [-2.855, 3.346, 21.454], [2.237, 7.004, 21.443], [-0.315, 5.178, 21.439], [-4.584, 5.764, 21.45], [0.548, 9.425, 21.461], [-2.018, 7.598, 21.449], [1.406, 2.758, 21.447], [-1.152, 0.941, 21.461], [3.974, 4.572, 21.435]]}, "structure_relaxed_in_r2scan": {"lattice_angstrom": [[7.693, 5.44, 0.0], [-7.693, 5.44, 0.0], [-5.242, -0.622, 37.872]], "species": ["B", "B", "B", "B", "B", "B", "B", "B", "B", "B", "B", "B", "B", "B", "B", "B", "B", "B", "Ni", "Ni", "Ni", "Ni", "Ni", "Ni", "Ni", "Ni", "Ni", "Ni", "Ni", "Ni", "Ni", "Ni", "Ni", "Ni", "Ni", "Ni", "Si", "Si", "Si", "Si", "Si", "Si", "Si", "Si", "Si", "Ni", "Si", "Si", "Si", "Si", "Si", "Si", "Si", "Si", "Si", "Si", "Si", "Si", "Si", "Si", "Si", "Si", "Si", "Si", "Si", "Si", "Si", "Si", "Si", "Si", "Si", "Si", "Si", "Si", "Si", "Si", "Si", "Si", "Si", "Si", "Si", "Si", "Si", "Si", "Si", "Si", "Si", "Si", "Si", "Si", "Si", "Si", "Si", "Si", "Si", "Si", "Si", "Si", "Si", "Si", "Si", "Si", "Si", "Si", "Si", "Si", "Si", "Si", "Si", "Si", "Si", "Si", "Si", "Si", "Si", "Si", "Si", "Si", "Si", "Si", "Si", "Si", "Si", "Si", "Si", "Si", "Si", "Si", "Si", "Si", "Si", "Si", "Si", "Si", "Ni", "Si", "Si", "Si", "Si", "Si", "Si", "Si", "Si", "Si", "Ni", "Ni", "Ni", "Ni", "Ni", "Ni", "Ni", "Ni", "Ni", "Ni", "Ni", "Ni", "Ni", "Ni", "Ni", "Ni", "Ni", "Ni", "B", "B", "B", "B", "B", "B", "B", "B", "B", "B", "B", "B", "B", "B", "B", "B", "B", "B", "Ni", "Ni", "Ni", "Ni", "Ni", "Ni", "Ni", "Ni", "Ni", "Ni", "Ni", "Ni", "Ni", "Ni", "Ni", "Ni", "Ni", "Ni", "B", "B", "B", "B", "B", "B", "B", "B", "B", "B", "B", "B", "B", "B", "B", "B", "B", "B", "Ni", "Ni", "Ni", "Ni", "Ni", "Ni", "Ni", "Ni", "Ni", "Ni", "Ni", "Ni", "Ni", "Ni", "Ni", "Ni", "Ni", "Ni"], "cartesian_positions_angstrom": [[-2.359, 2.507, -15.855], [4.525, 3.675, -15.843], [1.942, 1.868, -15.847], [-4.033, 4.891, -15.838], [1.082, 8.506, -15.834], [0.242, 4.285, -15.834], [2.809, 6.076, -15.828], [7.051, 5.516, -15.833], [-1.467, 6.702, -15.806], [0.626, 0.973, -14.927], [-5.328, 3.957, -14.905], [-1.05, 3.393, -14.894], [4.052, 7.011, -14.894], [1.55, 5.164, -14.89], [5.807, 4.61, -14.891], [-0.191, 7.619, -14.88], [3.236, 2.765, -14.883], [-2.743, 5.807, -14.864], [-4.942, 6.064, -14.386], [0.24, 9.738, -14.377], [1.905, 7.253, -14.374], [-1.564, 1.326, -14.386], [1.089, 3.058, -14.378], [3.72, 4.866, -14.366], [-2.3, 7.957, -14.358], [-3.188, 3.704, -14.361], [-0.545, 5.504, -14.336], [0.435, 1.023, -12.912], [-1.028, 3.433, -12.871], [3.934, 7.043, -12.865], [3.211, 2.741, -12.878], [-5.325, 3.819, -12.881], [1.714, 5.035, -12.848], [-2.69, 5.847, -12.855], [5.898, 4.693, -12.839], [-0.194, 7.684, -12.832], [-5.166, 5.92, -12.119], [-0.37, 5.428, -11.913], [-1.682, 1.486, -11.871], [-3.171, 3.701, -11.844], [-2.236, 8.06, -11.86], [3.811, 4.76, -11.828], [1.842, 7.24, -11.836], [1.06, 2.994, -11.8], [0.307, 9.784, -11.801], [-3.896, 6.995, -10.761], [-3.465, 5.022, -9.829], [1.699, 1.731, -9.812], [-7.553, 5.332, -9.603], [-0.107, 5.6, -9.576], [5.84, 6.586, -9.557], [3.819, 5.381, -9.549], [1.929, 6.785, -9.535], [-1.984, 6.973, -9.512], [-1.902, 2.67, -7.741], [-0.047, 4.099, -7.743], [-3.827, 4.047, -7.716], [1.891, 2.754, -7.687], [1.942, 8.159, -7.657], [0.047, 9.505, -7.642], [3.814, 4.074, -7.629], [-1.942, 8.228, -7.572], [1.922, 6.789, -5.754], [-1.92, 6.789, -5.737], [-1.92, 1.361, -5.774], [1.916, 1.361, -5.781], [-3.842, 5.44, -5.794], [0.005, 0.008, -5.751], [-0.006, 5.432, -5.782], [3.842, 5.456, -5.746], [-3.846, 4.08, -3.846], [0.0, 9.519, -3.846], [0.0, 4.08, -3.846], [3.846, 4.08, -3.846], [-1.923, 8.159, -3.846], [1.923, 2.72, -3.846], [1.923, 8.159, -3.846], [-1.923, 2.72, -3.846], [-1.923, 6.8, -1.923], [1.923, 1.36, -1.923], [1.923, 6.8, -1.923], [-1.923, 1.36, -1.923], [-7.693, 5.44, -1.923], [3.846, 5.44, -1.923], [-3.846, 5.44, -1.923], [0.0, 5.44, -1.923], [0.0, 9.519, 0.0], [3.846, 4.08, 0.0], [-3.846, 4.08, 0.0], [0.0, 4.08, 0.0], [1.923, 2.72, 0.0], [-1.923, 2.72, 0.0], [-1.923, 8.159, 0.0], [1.923, 8.159, 0.0], [1.923, 1.36, 1.923], [-1.923, 1.36, 1.923], [-1.923, 6.8, 1.923], [1.923, 6.8, 1.923], [3.846, 5.44, 1.923], [0.0, 5.44, 1.923], [-7.693, 5.44, 1.923], [-3.846, 5.44, 1.923], [3.846, 4.08, 3.846], [0.0, 4.08, 3.846], [0.0, 9.519, 3.846], [-3.846, 4.08, 3.846], [-1.923, 2.72, 3.846], [1.923, 8.159, 3.846], [1.923, 2.72, 3.846], [-1.923, 8.159, 3.846], [-1.939, 1.383, 5.808], [1.937, 6.799, 5.768], [1.922, 1.352, 5.757], [-1.947, 6.787, 5.746], [-0.017, 5.478, 5.729], [-3.854, 5.404, 5.817], [3.849, 5.452, 5.747], [-0.004, 0.016, 5.758], [0.047, 9.457, 7.611], [1.862, 2.804, 7.6], [-1.92, 8.19, 7.615], [3.852, 4.058, 7.622], [-0.055, 4.117, 7.627], [1.951, 8.108, 7.728], [-3.884, 4.106, 7.834], [-1.924, 2.739, 7.801], [-0.147, 5.458, 9.544], [1.709, 1.594, 9.563], [-1.989, 6.944, 9.571], [1.94, 6.616, 9.568], [-4.006, 5.74, 9.588], [0.152, 10.665, 9.59], [3.907, 5.315, 9.579], [5.901, 6.609, 9.613], [-1.116, 3.277, 10.594], [1.369, 2.681, 11.729], [0.472, 9.522, 11.741], [4.019, 4.403, 11.785], [-2.112, 7.782, 11.798], [2.059, 6.958, 11.891], [-0.103, 5.11, 11.91], [-4.445, 5.579, 11.898], [-2.885, 3.358, 12.022], [-1.18, 1.133, 11.965], [-4.226, 7.793, 12.82], [-0.021, 7.413, 12.805], [2.582, 9.032, 12.83], [6.11, 4.389, 12.833], [1.956, 4.715, 12.826], [-6.671, 6.076, 12.855], [4.298, 6.633, 12.873], [-2.294, 5.516, 12.876], [-0.641, 3.105, 12.981], [2.181, 6.963, 14.323], [-4.545, 5.715, 14.334], [-2.045, 7.648, 14.35], [3.983, 4.516, 14.36], [0.513, 9.437, 14.356], [-2.878, 3.354, 14.359], [-1.169, 0.978, 14.365], [-0.229, 5.204, 14.353], [1.444, 2.715, 14.388], [-4.152, 7.874, 14.866], [-1.596, 9.731, 14.87], [0.093, 7.315, 14.86], [4.376, 6.682, 14.885], [-5.025, 3.645, 14.865], [-6.704, 6.074, 14.883], [1.856, 4.849, 14.877], [-2.418, 5.478, 14.878], [-0.708, 3.064, 14.936], [3.107, 5.776, 15.796], [-1.161, 6.398, 15.8], [1.385, 8.202, 15.806], [-5.407, 6.951, 15.823], [-0.312, 10.627, 15.826], [-3.72, 4.556, 15.831], [0.578, 3.965, 15.829], [-2.025, 2.157, 15.842], [-2.871, 8.8, 15.84], [-1.59, 4.27, 16.408], [3.532, 7.901, 16.398], [0.976, 6.089, 16.396], [-3.294, 6.679, 16.396], [-5.849, 4.866, 16.401], [-0.745, 8.518, 16.399], [2.701, 3.647, 16.412], [0.131, 1.835, 16.418], [5.251, 5.485, 16.405], [-2.017, 2.151, 17.888], [3.112, 5.786, 17.87], [0.557, 3.964, 17.88], [-3.718, 4.57, 17.885], [1.391, 8.201, 17.873], [-1.157, 6.392, 17.872], [-5.425, 6.971, 17.885], [-0.302, 10.617, 17.882], [-2.872, 8.803, 17.886], [-1.583, 4.268, 18.465], [3.537, 7.895, 18.46], [0.972, 6.086, 18.454], [-3.295, 6.684, 18.462], [-5.86, 4.873, 18.464], [-0.738, 8.509, 18.455], [2.688, 3.664, 18.463], [0.127, 1.842, 18.47], [5.249, 5.48, 18.464], [-2.868, 3.358, 19.397], [2.252, 6.993, 19.386], [-0.304, 5.178, 19.39], [-4.574, 5.773, 19.405], [0.549, 9.41, 19.399], [-2.017, 7.591, 19.392], [1.41, 2.753, 19.396], [-1.16, 0.943, 19.403], [3.964, 4.577, 19.394], [-2.447, 5.468, 19.977], [-5.0, 3.668, 19.977], [0.11, 7.304, 19.966], [-4.154, 7.89, 19.98], [-6.712, 6.078, 19.988], [-1.586, 9.713, 19.977], [1.831, 4.879, 19.974], [-0.721, 3.058, 19.977], [4.388, 6.684, 19.975], [-2.86, 3.343, 21.456], [2.243, 7.005, 21.443], [-0.312, 5.186, 21.446], [-4.578, 5.769, 21.461], [0.554, 9.417, 21.464], [-2.015, 7.595, 21.45], [1.404, 2.759, 21.454], [-1.156, 0.939, 21.466], [3.969, 4.569, 21.449]]}}, {"contact_face": "(010)", "contact_strains_percent": [-2.7, -6.8], "area_angstrom2": 62.8, "formula": "B48Ni65Si87", "electron_barrier_eV": 0.52, "hole_barrier_eV": 0.6, "interface_energy_J_per_m2": 0.0, "k_mesh": [6, 2, 1], "largest_force_eV_per_angstrom": 0.067, "relaxation_settled": true, "thickest_mixed_layer_angstrom": 1.0, "contact_atoms": 113, "contact_atoms_over_3.6_angstrom_from_the_semiconductors": 69, "structure_from_the_learned_potential": {"lattice_angstrom": [[0.0, 5.44, 0.0], [-11.539, 0.0, 0.0], [2.373, 0.103, 41.028]], "species": ["B", "B", "B", "B", "B", "B", "B", "B", "B", "B", "B", "B", "B", "B", "B", "B", "Ni", "Ni", "Ni", "Ni", "Ni", "Ni", "Ni", "Ni", "Ni", "Ni", "Ni", "Ni", "Ni", "Ni", "Ni", "Ni", "Si", "Si", "Si", "Si", "Si", "Si", "Si", "Ni", "Si", "Si", "Si", "Si", "Si", "Si", "Si", "Si", "Si", "Si", "Si", "Si", "Si", "Si", "Si", "Si", "Si", "Si", "Si", "Si", "Si", "Si", "Si", "Si", "Si", "Si", "Si", "Si", "Si", "Si", "Si", "Si", "Si", "Si", "Si", "Si", "Si", "Si", "Si", "Si", "Si", "Si", "Si", "Si", "Si", "Si", "Si", "Si", "Si", "Si", "Si", "Si", "Si", "Si", "Si", "Si", "Si", "Si", "Si", "Si", "Si", "Si", "Si", "Si", "Si", "Si", "Si", "Si", "Si", "Si", "Si", "Si", "Si", "Si", "Si", "Si", "Si", "Si", "Si", "Si", "Ni", "Ni", "Ni", "Ni", "Ni", "Ni", "Ni", "Ni", "Ni", "Ni", "Ni", "Ni", "Ni", "Ni", "Ni", "Ni", "B", "B", "B", "B", "B", "B", "B", "B", "B", "B", "B", "B", "B", "B", "B", "B", "Ni", "Ni", "Ni", "Ni", "Ni", "Ni", "Ni", "Ni", "Ni", "Ni", "Ni", "Ni", "Ni", "Ni", "Ni", "Ni", "B", "B", "B", "B", "B", "B", "B", "B", "B", "B", "B", "B", "B", "B", "B", "B", "Ni", "Ni", "Ni", "Ni", "Ni", "Ni", "Ni", "Ni", "Ni", "Ni", "Ni", "Ni", "Ni", "Ni", "Ni", "Ni"], "cartesian_positions_angstrom": [[-6.705, 0.567, -18.145], [-9.591, 0.558, -18.152], [-9.591, 3.29, -18.151], [-0.938, 0.568, -18.145], [-6.705, 3.282, -18.137], [-0.938, 3.282, -18.137], [-3.822, 0.557, -18.111], [-3.822, 3.293, -18.104], [-8.153, 3.271, -17.098], [-8.161, 0.575, -17.099], [-11.027, 3.276, -17.097], [-11.02, 0.57, -17.099], [-5.268, 0.546, -17.084], [-2.373, 0.55, -17.083], [-5.27, 3.302, -17.079], [-2.372, 3.298, -17.079], [-9.594, 1.927, -16.561], [-0.876, 4.658, -16.547], [-6.766, 4.658, -16.545], [-6.69, 1.911, -16.544], [-0.942, 1.911, -16.54], [-9.587, 4.636, -16.527], [-3.818, 4.654, -16.477], [-3.821, 1.917, -16.47], [-8.147, 3.209, -14.961], [-5.372, 3.354, -14.948], [-11.028, 3.216, -14.954], [-2.268, 3.352, -14.949], [-8.206, 0.626, -14.926], [-10.973, 0.617, -14.92], [-2.273, 0.493, -14.896], [-5.366, 0.494, -14.895], [-3.818, 1.937, -14.027], [-3.817, 4.657, -13.771], [-6.948, 4.668, -13.745], [-0.696, 4.666, -13.736], [-6.658, 1.918, -13.694], [-0.98, 1.919, -13.696], [-9.589, 1.898, -13.681], [-9.561, 4.493, -13.281], [-3.833, 3.871, -11.568], [-9.605, 2.822, -11.544], [-1.771, 2.626, -11.521], [-7.681, 4.219, -11.518], [-5.906, 2.641, -11.518], [0.002, 4.204, -11.508], [-3.838, 5.371, -9.69], [-9.605, 1.441, -9.609], [-5.755, 1.316, -9.607], [-1.919, 1.312, -9.605], [-7.707, 0.065, -9.583], [-11.506, 0.063, -9.582], [-3.84, 4.086, -7.707], [-1.926, 2.72, -7.705], [-5.754, 2.72, -7.704], [-7.685, 4.086, -7.695], [0.006, 4.086, -7.693], [-9.61, 2.745, -7.667], [-1.922, 1.367, -5.773], [-9.612, 1.356, -5.767], [-5.762, 1.367, -5.773], [-0.004, 0.004, -5.769], [-7.682, 0.004, -5.769], [-3.843, 0.003, -5.776], [0.0, 4.08, -3.846], [-7.693, 4.08, -3.846], [-3.846, 4.08, -3.846], [-9.616, 2.72, -3.846], [-5.77, 2.72, -3.846], [-1.923, 2.72, -3.846], [-9.616, 1.36, -1.923], [-5.77, 1.36, -1.923], [-1.923, 1.36, -1.923], [-7.693, 0.0, -1.923], [-3.846, 0.0, -1.923], [0.0, 0.0, -1.923], [-7.693, 4.08, 0.0], [-3.846, 4.08, 0.0], [0.0, 4.08, 0.0], [-5.77, 2.72, 0.0], [-1.923, 2.72, 0.0], [-9.616, 2.72, 0.0], [-5.77, 1.36, 1.923], [-1.923, 1.36, 1.923], [-9.616, 1.36, 1.923], [-3.846, 0.0, 1.923], [0.0, 0.0, 1.923], [-7.693, 0.0, 1.923], [-3.846, 4.08, 3.846], [0.0, 4.08, 3.846], [-7.693, 4.08, 3.846], [-1.923, 2.72, 3.846], [-9.616, 2.72, 3.846], [-5.77, 2.72, 3.846], [-1.92, 1.361, 5.772], [-9.623, 1.362, 5.772], [-5.774, 1.348, 5.768], [-0.002, 0.008, 5.768], [-7.693, -0.006, 5.774], [-3.855, -0.005, 5.773], [-7.679, 4.013, 7.662], [-3.872, 4.014, 7.66], [-1.912, 2.777, 7.662], [-9.642, 2.778, 7.66], [-11.546, 4.158, 7.738], [-5.775, 2.631, 7.74], [-7.789, 5.341, 9.561], [-3.767, 5.342, 9.56], [-2.015, 1.445, 9.56], [-9.539, 1.447, 9.56], [-5.777, 1.183, 9.648], [-0.006, 0.16, 9.649], [-2.76, 2.048, 11.77], [-8.53, 4.737, 11.771], [-3.024, 4.737, 11.77], [-8.794, 2.046, 11.771], [-5.778, 1.997, 11.851], [-0.008, 4.788, 11.852], [-0.009, 2.014, 12.157], [-5.779, 4.771, 12.157], [-4.277, 3.303, 13.018], [-7.281, 3.303, 13.019], [-10.044, 3.482, 13.019], [-1.512, 3.483, 13.02], [-4.236, 0.738, 13.071], [-10.008, 0.608, 13.074], [-1.55, 0.608, 13.074], [-7.321, 0.737, 13.074], [-0.011, 2.043, 14.606], [-5.779, 4.744, 14.606], [-0.009, 4.755, 14.619], [-5.78, 2.03, 14.618], [-2.941, 4.736, 14.685], [-8.71, 2.05, 14.685], [-2.85, 2.05, 14.686], [-8.62, 4.736, 14.687], [-1.453, 0.652, 15.218], [-10.107, 0.654, 15.218], [-4.336, 0.691, 15.218], [-4.342, 3.367, 15.221], [-7.223, 0.69, 15.218], [-7.217, 3.367, 15.22], [-1.448, 3.417, 15.222], [-10.112, 3.415, 15.222], [-0.01, 0.665, 16.248], [-5.778, 0.678, 16.248], [-5.779, 3.379, 16.252], [-0.01, 3.403, 16.253], [-2.894, 0.671, 16.272], [-8.664, 0.672, 16.271], [-2.894, 3.392, 16.28], [-8.664, 3.391, 16.28], [-4.334, 2.029, 16.891], [-1.438, 2.032, 16.881], [-10.117, 2.031, 16.881], [-7.219, 2.029, 16.89], [-4.346, 4.752, 16.88], [-1.449, 4.755, 16.892], [-10.106, 4.755, 16.891], [-7.208, 4.752, 16.88], [-2.892, 3.391, 18.447], [-0.009, 3.392, 18.448], [-8.664, 3.391, 18.445], [-5.777, 3.39, 18.446], [-2.892, 0.672, 18.449], [-0.009, 0.672, 18.45], [-8.664, 0.671, 18.446], [-5.777, 0.671, 18.447], [-4.333, 2.029, 19.068], [-1.45, 2.03, 19.07], [-10.108, 2.03, 19.066], [-7.22, 2.029, 19.066], [-4.334, 4.749, 19.066], [-1.451, 4.75, 19.072], [-10.107, 4.75, 19.069], [-7.22, 4.749, 19.062], [-2.889, 2.03, 20.093], [-0.01, 2.03, 20.092], [-8.664, 2.029, 20.086], [-5.775, 2.029, 20.086], [-2.891, 4.749, 20.091], [-0.009, 4.749, 20.091], [-8.664, 4.749, 20.087], [-5.775, 4.749, 20.086], [-4.327, 0.672, 20.709], [-1.448, 0.67, 20.715], [-10.108, 0.673, 20.709], [-7.218, 0.669, 20.702], [-4.327, 3.388, 20.708], [-1.448, 3.391, 20.713], [-10.108, 3.388, 20.708], [-7.218, 3.391, 20.701], [-2.878, 2.031, 22.284], [-0.019, 2.031, 22.284], [-8.662, 2.03, 22.26], [-5.774, 2.03, 22.261], [-2.888, 4.747, 22.276], [-0.009, 4.747, 22.276], [-8.663, 4.748, 22.26], [-5.774, 4.748, 22.26]]}, "structure_relaxed_in_r2scan": {"lattice_angstrom": [[0.0, 5.44, 0.0], [-11.539, 0.0, 0.0], [2.379, 0.108, 41.076]], "species": ["B", "B", "B", "B", "B", "B", "B", "B", "B", "B", "B", "B", "B", "B", "B", "B", "Ni", "Ni", "Ni", "Ni", "Ni", "Ni", "Ni", "Ni", "Ni", "Ni", "Ni", "Ni", "Ni", "Ni", "Ni", "Ni", "Si", "Si", "Si", "Si", "Si", "Si", "Si", "Ni", "Si", "Si", "Si", "Si", "Si", "Si", "Si", "Si", "Si", "Si", "Si", "Si", "Si", "Si", "Si", "Si", "Si", "Si", "Si", "Si", "Si", "Si", "Si", "Si", "Si", "Si", "Si", "Si", "Si", "Si", "Si", "Si", "Si", "Si", "Si", "Si", "Si", "Si", "Si", "Si", "Si", "Si", "Si", "Si", "Si", "Si", "Si", "Si", "Si", "Si", "Si", "Si", "Si", "Si", "Si", "Si", "Si", "Si", "Si", "Si", "Si", "Si", "Si", "Si", "Si", "Si", "Si", "Si", "Si", "Si", "Si", "Si", "Si", "Si", "Si", "Si", "Si", "Si", "Si", "Si", "Ni", "Ni", "Ni", "Ni", "Ni", "Ni", "Ni", "Ni", "Ni", "Ni", "Ni", "Ni", "Ni", "Ni", "Ni", "Ni", "B", "B", "B", "B", "B", "B", "B", "B", "B", "B", "B", "B", "B", "B", "B", "B", "Ni", "Ni", "Ni", "Ni", "Ni", "Ni", "Ni", "Ni", "Ni", "Ni", "Ni", "Ni", "Ni", "Ni", "Ni", "Ni", "B", "B", "B", "B", "B", "B", "B", "B", "B", "B", "B", "B", "B", "B", "B", "B", "Ni", "Ni", "Ni", "Ni", "Ni", "Ni", "Ni", "Ni", "Ni", "Ni", "Ni", "Ni", "Ni", "Ni", "Ni", "Ni"], "cartesian_positions_angstrom": [[-6.706, 0.568, -18.165], [-9.596, 0.55, -18.191], [-9.596, 3.297, -18.191], [-0.948, 0.573, -18.165], [-6.706, 3.278, -18.155], [-0.949, 3.274, -18.155], [-3.827, 0.544, -18.13], [-3.827, 3.302, -18.125], [-8.158, 3.271, -17.125], [-8.169, 0.577, -17.129], [-11.034, 3.273, -17.124], [-11.023, 0.575, -17.128], [-5.276, 0.53, -17.099], [-2.378, 0.533, -17.099], [-5.281, 3.314, -17.095], [-2.373, 3.311, -17.095], [-9.6, 1.931, -16.611], [-0.868, 4.658, -16.572], [-6.787, 4.658, -16.566], [-6.708, 1.907, -16.553], [-0.942, 1.907, -16.552], [-9.595, 4.637, -16.571], [-3.827, 4.644, -16.478], [-3.827, 1.918, -16.511], [-8.187, 3.217, -14.965], [-5.429, 3.369, -14.946], [-11.009, 3.217, -14.963], [-2.222, 3.369, -14.948], [-8.242, 0.634, -14.931], [-10.954, 0.632, -14.929], [-2.256, 0.463, -14.901], [-5.396, 0.464, -14.898], [-3.824, 1.939, -14.175], [-3.825, 4.636, -13.812], [-7.012, 4.682, -13.743], [-0.646, 4.682, -13.74], [-6.676, 1.906, -13.717], [-0.981, 1.906, -13.714], [-9.598, 1.915, -13.668], [-9.596, 4.419, -13.187], [-3.832, 3.862, -11.597], [-9.602, 2.77, -11.509], [-1.745, 2.614, -11.538], [-7.672, 4.21, -11.504], [-5.922, 2.617, -11.539], [0.004, 4.207, -11.502], [-3.837, 5.354, -9.701], [-9.606, 1.44, -9.562], [-5.752, 1.31, -9.613], [-1.92, 1.308, -9.612], [-7.708, 0.058, -9.569], [-11.503, 0.057, -9.568], [-3.839, 4.082, -7.714], [-1.929, 2.713, -7.711], [-5.75, 2.714, -7.711], [-7.682, 4.08, -7.687], [0.004, 4.08, -7.687], [-9.609, 2.749, -7.638], [-1.924, 1.368, -5.774], [-9.612, 1.346, -5.757], [-5.76, 1.368, -5.774], [-0.008, 0.002, -5.767], [-7.676, 0.002, -5.767], [-3.842, -0.001, -5.781], [0.0, 4.08, -3.846], [-7.693, 4.08, -3.846], [-3.846, 4.08, -3.846], [-9.616, 2.72, -3.846], [-5.77, 2.72, -3.846], [-1.923, 2.72, -3.846], [-9.616, 1.36, -1.923], [-5.77, 1.36, -1.923], [-1.923, 1.36, -1.923], [-7.693, 0.0, -1.923], [-3.846, 0.0, -1.923], [0.0, 0.0, -1.923], [-7.693, 4.08, 0.0], [-3.846, 4.08, 0.0], [0.0, 4.08, 0.0], [-5.77, 2.72, 0.0], [-1.923, 2.72, 0.0], [-9.616, 2.72, 0.0], [-5.77, 1.36, 1.923], [-1.923, 1.36, 1.923], [-9.616, 1.36, 1.923], [-3.846, 0.0, 1.923], [0.0, 0.0, 1.923], [-7.693, 0.0, 1.923], [-3.846, 4.08, 3.846], [0.0, 4.08, 3.846], [-7.693, 4.08, 3.846], [-1.923, 2.72, 3.846], [-9.616, 2.72, 3.846], [-5.77, 2.72, 3.846], [-1.919, 1.362, 5.767], [-9.624, 1.362, 5.767], [-5.772, 1.344, 5.758], [-0.002, 0.014, 5.758], [-7.69, -0.004, 5.767], [-3.855, -0.003, 5.767], [-7.673, 4.01, 7.642], [-3.874, 4.01, 7.642], [-1.904, 2.786, 7.643], [-9.643, 2.786, 7.644], [-11.543, 4.176, 7.726], [-5.774, 2.619, 7.726], [-7.8, 5.335, 9.537], [-3.751, 5.336, 9.536], [-2.031, 1.456, 9.536], [-9.519, 1.457, 9.537], [-5.775, 1.178, 9.636], [-0.005, 0.176, 9.635], [-2.705, 2.076, 11.751], [-8.473, 4.71, 11.751], [-3.079, 4.71, 11.752], [-8.848, 2.076, 11.754], [-5.776, 1.96, 11.87], [-0.008, 4.827, 11.866], [-0.008, 1.994, 12.324], [-5.777, 4.791, 12.323], [-4.272, 3.263, 13.008], [-7.281, 3.264, 13.009], [-10.045, 3.523, 13.006], [-1.51, 3.522, 13.006], [-4.188, 0.766, 13.068], [-9.96, 0.579, 13.066], [-1.595, 0.58, 13.067], [-7.364, 0.766, 13.068], [-0.007, 2.037, 14.661], [-5.777, 4.748, 14.659], [-0.006, 4.768, 14.623], [-5.776, 2.017, 14.624], [-2.95, 4.727, 14.698], [-8.721, 2.057, 14.701], [-2.833, 2.058, 14.699], [-8.604, 4.727, 14.697], [-1.458, 0.635, 15.233], [-10.095, 0.635, 15.233], [-4.325, 0.708, 15.233], [-4.338, 3.346, 15.236], [-7.228, 0.707, 15.231], [-7.214, 3.346, 15.235], [-1.445, 3.44, 15.238], [-10.109, 3.44, 15.237], [-0.008, 0.652, 16.275], [-5.776, 0.691, 16.276], [-5.776, 3.364, 16.278], [-0.008, 3.421, 16.278], [-2.891, 0.672, 16.285], [-8.662, 0.671, 16.286], [-2.891, 3.392, 16.297], [-8.662, 3.393, 16.298], [-4.33, 2.027, 16.924], [-1.438, 2.031, 16.897], [-10.117, 2.032, 16.896], [-7.222, 2.027, 16.921], [-4.343, 4.752, 16.896], [-1.453, 4.757, 16.925], [-10.104, 4.757, 16.923], [-7.208, 4.752, 16.897], [-2.892, 3.392, 18.469], [-0.007, 3.394, 18.466], [-8.661, 3.394, 18.465], [-5.777, 3.393, 18.461], [-2.892, 0.671, 18.471], [-0.006, 0.672, 18.469], [-8.662, 0.67, 18.466], [-5.776, 0.668, 18.464], [-4.334, 2.031, 19.083], [-1.448, 2.032, 19.076], [-10.105, 2.033, 19.072], [-7.218, 2.03, 19.078], [-4.334, 4.75, 19.075], [-1.448, 4.753, 19.087], [-10.104, 4.752, 19.088], [-7.218, 4.752, 19.074], [-2.886, 2.032, 20.12], [-0.011, 2.033, 20.115], [-8.661, 2.032, 20.111], [-5.776, 2.032, 20.115], [-2.891, 4.751, 20.119], [-0.008, 4.751, 20.124], [-8.664, 4.752, 20.118], [-5.771, 4.75, 20.114], [-4.325, 0.676, 20.731], [-1.449, 0.675, 20.737], [-10.111, 0.682, 20.732], [-7.218, 0.668, 20.731], [-4.324, 3.386, 20.731], [-1.45, 3.389, 20.735], [-10.11, 3.382, 20.731], [-7.219, 3.394, 20.729], [-2.868, 2.034, 22.309], [-0.03, 2.034, 22.306], [-8.661, 2.033, 22.277], [-5.773, 2.033, 22.277], [-2.89, 4.75, 22.285], [-0.006, 4.75, 22.286], [-8.68, 4.75, 22.277], [-5.756, 4.749, 22.274]]}}, {"contact_face": "(010)", "contact_strains_percent": [6.9, 0.6], "area_angstrom2": 83.7, "formula": "B54Ni76Si101", "electron_barrier_eV": 0.5, "hole_barrier_eV": 0.62, "interface_energy_J_per_m2": 0.53, "depth_of_the_deepest_atom_whose_bonding_differs_from_the_bulks_angstrom": 3.9, "k_mesh": [4, 2, 1], "largest_force_eV_per_angstrom": 0.048, "relaxation_settled": true, "thickest_mixed_layer_angstrom": 1.8, "contact_atoms": 130, "contact_atoms_over_3.6_angstrom_from_the_semiconductors": 75, "structure_from_the_learned_potential": {"lattice_angstrom": [[3.846, 5.44, 0.0], [-11.539, 5.44, 0.0], [-4.672, -0.902, 36.336]], "species": ["B", "B", "B", "B", "B", "B", "B", "B", "B", "B", "B", "B", "B", "B", "B", "B", "B", "B", "Ni", "Ni", "Ni", "Ni", "Ni", "Ni", "Ni", "Ni", "Ni", "Ni", "Ni", "Ni", "Ni", "Ni", "Ni", "Ni", "Ni", "Ni", "Si", "Si", "Si", "Si", "Si", "Si", "Si", "Si", "Ni", "Ni", "Si", "Si", "Si", "Si", "Si", "Si", "Si", "Si", "Si", "Si", "Si", "Si", "Si", "Si", "Si", "Si", "Si", "Si", "Si", "Si", "Si", "Si", "Si", "Si", "Si", "Si", "Si", "Si", "Si", "Si", "Si", "Si", "Si", "Si", "Si", "Si", "Si", "Si", "Si", "Si", "Si", "Si", "Si", "Si", "Si", "Si", "Si", "Si", "Si", "Si", "Si", "Si", "Si", "Si", "Si", "Si", "Si", "Si", "Si", "Si", "Si", "Si", "Si", "Si", "Si", "Si", "Si", "Si", "Si", "Si", "Si", "Si", "Si", "Si", "Si", "Si", "Si", "Si", "Si", "Si", "Si", "Ni", "Si", "Ni", "Si", "Si", "Si", "Si", "Si", "Si", "Si", "Si", "Si", "Si", "Si", "Ni", "Ni", "Ni", "Ni", "Ni", "Ni", "Ni", "Ni", "Ni", "Ni", "Ni", "Ni", "Ni", "Ni", "Ni", "Ni", "Ni", "Ni", "B", "B", "B", "B", "B", "B", "B", "B", "B", "B", "B", "B", "B", "B", "B", "B", "B", "B", "Ni", "Ni", "Ni", "Ni", "Ni", "Ni", "Ni", "Ni", "Ni", "Ni", "Ni", "Ni", "Ni", "Ni", "Ni", "Ni", "Ni", "Ni", "B", "B", "B", "B", "B", "B", "B", "B", "B", "B", "B", "B", "B", "B", "B", "B", "B", "B", "Ni", "Ni", "Ni", "Ni", "Ni", "Ni", "Ni", "Ni", "Ni", "Ni", "Ni", "Ni", "Ni", "Ni", "Ni", "Ni", "Ni", "Ni"], "cartesian_positions_angstrom": [[-6.694, 9.94, -15.523], [-4.149, 6.297, -15.477], [-7.099, 6.909, -15.508], [-1.564, 2.648, -15.483], [1.871, 5.063, -15.48], [-1.152, 5.711, -15.446], [-4.526, 3.295, -15.432], [-7.523, 3.897, -15.462], [1.4, 2.071, -15.473], [-6.9, 8.422, -14.579], [-3.929, 7.854, -14.559], [-1.346, 4.172, -14.56], [-7.31, 5.399, -14.543], [-1.768, 1.121, -14.523], [-10.343, 6.018, -14.529], [1.651, 3.545, -14.52], [-0.886, 7.194, -14.479], [-4.311, 4.787, -14.414], [-2.72, 6.178, -14.028], [0.366, 5.292, -14.017], [-5.604, 6.614, -14.013], [-5.242, 9.749, -14.023], [-8.583, 7.151, -14.026], [-8.139, 10.165, -14.018], [-3.013, 2.941, -13.985], [-0.148, 2.442, -13.975], [-5.948, 3.542, -13.923], [-1.632, 4.562, -12.595], [-4.071, 8.124, -12.544], [-6.886, 8.356, -12.543], [2.062, 6.31, -12.535], [-7.16, 5.266, -12.505], [-10.481, 6.244, -12.525], [1.79, 3.38, -12.488], [-0.701, 7.052, -12.438], [-4.246, 4.575, -12.209], [-2.862, 6.373, -11.739], [-2.635, 2.816, -11.652], [-5.538, 6.714, -11.638], [0.335, 4.872, -11.626], [-8.062, 10.101, -11.625], [-9.249, 4.435, -11.616], [-8.47, 7.003, -11.604], [-6.103, 3.434, -11.355], [-0.366, 2.643, -11.343], [-4.26, 2.894, -10.096], [-10.142, 7.39, -9.996], [-7.517, 4.869, -9.982], [-3.956, 5.172, -9.733], [-0.01, 0.115, -9.527], [-1.775, 1.708, -9.602], [-1.974, 6.65, -9.504], [0.147, 5.696, -9.471], [-5.868, 6.485, -9.384], [-9.639, 8.246, -7.794], [-7.763, 3.977, -7.772], [-7.681, 9.521, -7.696], [-5.828, 8.077, -7.68], [-1.975, 8.117, -7.671], [0.077, 4.242, -7.608], [-3.824, 3.979, -7.689], [-1.803, 2.847, -7.581], [-5.802, 6.758, -5.748], [-1.935, 6.777, -5.74], [-9.61, 6.827, -5.847], [-1.86, 1.385, -5.748], [-7.73, 5.399, -5.838], [-3.87, 5.423, -5.788], [-11.509, 5.433, -5.77], [0.042, 5.519, -5.693], [-7.693, 4.08, -3.846], [-3.846, 4.08, -3.846], [-7.693, 9.519, -3.846], [0.0, 4.08, -3.846], [-5.77, 8.159, -3.846], [-5.77, 2.72, -3.846], [-9.616, 8.159, -3.846], [-1.923, 2.72, -3.846], [-5.77, 6.8, -1.923], [-1.923, 6.8, -1.923], [-9.616, 6.8, -1.923], [-1.923, 1.36, -1.923], [-7.693, 5.44, -1.923], [-3.846, 5.44, -1.923], [-11.539, 5.44, -1.923], [0.0, 5.44, -1.923], [-7.693, 4.08, 0.0], [-3.846, 4.08, 0.0], [-7.693, 9.519, 0.0], [0.0, 4.08, 0.0], [-5.77, 8.159, 0.0], [-5.77, 2.72, 0.0], [-9.616, 8.159, 0.0], [-1.923, 2.72, 0.0], [-5.77, 6.8, 1.923], [-1.923, 6.8, 1.923], [-9.616, 6.8, 1.923], [-1.923, 1.36, 1.923], [-7.693, 5.44, 1.923], [-3.846, 5.44, 1.923], [-11.539, 5.44, 1.923], [0.0, 5.44, 1.923], [-7.693, 4.08, 3.846], [-3.846, 4.08, 3.846], [-7.693, 9.519, 3.846], [0.0, 4.08, 3.846], [-5.77, 8.159, 3.846], [-5.77, 2.72, 3.846], [-9.616, 8.159, 3.846], [-1.923, 2.72, 3.846], [-5.755, 6.79, 5.786], [-1.913, 6.838, 5.765], [-9.668, 6.766, 5.77], [-1.908, 1.388, 5.828], [-7.717, 5.468, 5.755], [-3.804, 5.445, 5.796], [-11.585, 5.391, 5.761], [0.01, 5.476, 5.733], [-5.855, 2.902, 7.575], [0.073, 4.101, 7.642], [-3.849, 4.18, 7.793], [-7.806, 4.196, 7.73], [-7.798, 9.347, 7.603], [-9.708, 7.989, 7.772], [-5.776, 8.142, 7.715], [-1.772, 2.638, 7.876], [0.246, 5.862, 9.204], [0.191, 2.1, 9.341], [-1.865, 6.955, 9.43], [-3.389, 2.661, 9.478], [-11.717, 5.322, 9.431], [-7.699, 5.567, 9.673], [-3.885, 5.41, 9.9], [-5.778, 6.929, 9.747], [-9.627, 7.046, 10.69], [-1.519, 2.538, 10.799], [1.762, 4.911, 10.844], [-6.574, 9.433, 10.882], [-3.53, 8.964, 10.935], [-0.971, 5.019, 11.038], [-4.932, 3.158, 11.066], [-8.706, 5.251, 11.729], [-5.848, 5.203, 11.483], [-2.592, 6.911, 11.604], [-2.985, 4.195, 11.678], [-0.222, 0.723, 11.677], [0.559, 6.806, 11.71], [-8.49, 8.644, 11.79], [-5.292, 7.837, 11.747], [0.458, 3.254, 11.702], [-1.509, 2.434, 13.204], [-6.662, 9.649, 13.222], [-1.141, 5.456, 13.236], [-7.091, 6.657, 13.248], [1.844, 4.93, 13.187], [-4.169, 5.992, 13.281], [-3.641, 9.009, 13.264], [1.615, 1.625, 13.205], [-4.585, 2.987, 13.284], [-8.756, 5.37, 13.764], [-5.841, 4.822, 13.685], [-2.437, 7.206, 13.723], [-0.218, 0.58, 13.715], [-2.849, 4.21, 13.749], [0.593, 6.64, 13.727], [-8.329, 8.412, 13.762], [0.216, 3.604, 13.71], [-5.372, 7.804, 13.774], [-5.616, 6.292, 14.725], [-6.04, 3.293, 14.712], [-2.644, 5.719, 14.71], [0.021, 2.086, 14.645], [3.366, 4.512, 14.672], [-3.014, 2.689, 14.695], [-5.158, 9.32, 14.732], [0.388, 5.111, 14.681], [-8.536, 6.896, 14.732], [-0.902, 6.914, 15.267], [-1.314, 3.909, 15.233], [2.114, 6.323, 15.236], [-3.886, 7.513, 15.293], [-4.334, 4.495, 15.278], [-6.85, 8.124, 15.285], [-7.287, 5.083, 15.281], [1.697, 3.287, 15.217], [-10.279, 5.694, 15.268], [0.393, 5.106, 16.726], [-0.024, 2.089, 16.715], [3.385, 4.499, 16.734], [-2.606, 5.702, 16.755], [-3.021, 2.682, 16.738], [-5.591, 6.302, 16.775], [-6.021, 3.283, 16.762], [-8.569, 6.909, 16.763], [-5.16, 9.33, 16.776], [-0.894, 6.91, 17.303], [-1.32, 3.894, 17.282], [2.102, 6.316, 17.277], [-3.888, 7.518, 17.336], [-4.317, 4.494, 17.317], [-6.865, 8.126, 17.324], [-7.298, 5.1, 17.333], [1.685, 3.29, 17.28], [-10.287, 5.705, 17.305], [-1.101, 5.395, 18.244], [-1.524, 2.378, 18.229], [1.89, 4.803, 18.23], [-4.094, 5.998, 18.273], [-4.518, 2.975, 18.253], [-7.08, 6.617, 18.274], [-3.665, 9.029, 18.28], [1.46, 1.787, 18.235], [-6.662, 9.642, 18.266], [-2.388, 7.208, 18.816], [-2.814, 4.19, 18.805], [0.606, 6.603, 18.798], [-5.37, 7.829, 18.84], [-5.806, 4.793, 18.835], [-8.362, 8.438, 18.809], [-8.796, 5.407, 18.825], [0.182, 3.592, 18.779], [-0.248, 0.577, 18.787], [-1.105, 5.387, 20.301], [-1.543, 2.38, 20.274], [1.887, 4.81, 20.269], [-4.101, 6.005, 20.32], [-4.51, 2.952, 20.285], [-7.071, 6.653, 20.304], [-3.684, 9.052, 20.341], [1.458, 1.794, 20.283], [-6.641, 9.623, 20.326]]}, "structure_relaxed_in_r2scan": {"lattice_angstrom": [[3.846, 5.44, 0.0], [-11.539, 5.44, 0.0], [-4.671, -0.915, 36.379]], "species": ["B", "B", "B", "B", "B", "B", "B", "B", "B", "B", "B", "B", "B", "B", "B", "B", "B", "B", "Ni", "Ni", "Ni", "Ni", "Ni", "Ni", "Ni", "Ni", "Ni", "Ni", "Ni", "Ni", "Ni", "Ni", "Ni", "Ni", "Ni", "Ni", "Si", "Si", "Si", "Si", "Si", "Si", "Si", "Si", "Ni", "Ni", "Si", "Si", "Si", "Si", "Si", "Si", "Si", "Si", "Si", "Si", "Si", "Si", "Si", "Si", "Si", "Si", "Si", "Si", "Si", "Si", "Si", "Si", "Si", "Si", "Si", "Si", "Si", "Si", "Si", "Si", "Si", "Si", "Si", "Si", "Si", "Si", "Si", "Si", "Si", "Si", "Si", "Si", "Si", "Si", "Si", "Si", "Si", "Si", "Si", "Si", "Si", "Si", "Si", "Si", "Si", "Si", "Si", "Si", "Si", "Si", "Si", "Si", "Si", "Si", "Si", "Si", "Si", "Si", "Si", "Si", "Si", "Si", "Si", "Si", "Si", "Si", "Si", "Si", "Si", "Si", "Si", "Ni", "Si", "Ni", "Si", "Si", "Si", "Si", "Si", "Si", "Si", "Si", "Si", "Si", "Si", "Ni", "Ni", "Ni", "Ni", "Ni", "Ni", "Ni", "Ni", "Ni", "Ni", "Ni", "Ni", "Ni", "Ni", "Ni", "Ni", "Ni", "Ni", "B", "B", "B", "B", "B", "B", "B", "B", "B", "B", "B", "B", "B", "B", "B", "B", "B", "B", "Ni", "Ni", "Ni", "Ni", "Ni", "Ni", "Ni", "Ni", "Ni", "Ni", "Ni", "Ni", "Ni", "Ni", "Ni", "Ni", "Ni", "Ni", "B", "B", "B", "B", "B", "B", "B", "B", "B", "B", "B", "B", "B", "B", "B", "B", "B", "B", "Ni", "Ni", "Ni", "Ni", "Ni", "Ni", "Ni", "Ni", "Ni", "Ni", "Ni", "Ni", "Ni", "Ni", "Ni", "Ni", "Ni", "Ni"], "cartesian_positions_angstrom": [[-6.684, 9.952, -15.545], [-4.14, 6.306, -15.505], [-7.092, 6.93, -15.531], [-1.568, 2.664, -15.485], [1.862, 5.084, -15.482], [-1.148, 5.729, -15.452], [-4.531, 3.308, -15.457], [-7.51, 3.91, -15.5], [1.406, 2.095, -15.495], [-6.89, 8.437, -14.614], [-3.93, 7.872, -14.609], [-1.349, 4.189, -14.588], [-7.297, 5.419, -14.594], [-1.771, 1.14, -14.53], [-10.32, 6.022, -14.57], [1.665, 3.561, -14.534], [-0.903, 7.216, -14.501], [-4.326, 4.808, -14.44], [-2.722, 6.19, -14.041], [0.357, 5.323, -14.018], [-5.593, 6.639, -14.054], [-5.212, 9.736, -14.074], [-8.589, 7.19, -14.071], [-8.142, 10.2, -14.049], [-3.036, 2.974, -14.002], [-0.128, 2.443, -13.992], [-5.958, 3.563, -13.958], [-1.629, 4.554, -12.608], [-4.06, 8.092, -12.598], [-6.878, 8.424, -12.6], [2.056, 6.338, -12.53], [-7.155, 5.302, -12.565], [-10.437, 6.215, -12.572], [1.792, 3.403, -12.496], [-0.775, 7.123, -12.452], [-4.269, 4.555, -12.17], [-2.881, 6.368, -11.768], [-2.654, 2.821, -11.656], [-5.594, 6.776, -11.647], [0.341, 4.904, -11.628], [-8.044, 10.133, -11.633], [-9.172, 4.439, -11.642], [-8.435, 7.02, -11.649], [-6.172, 3.442, -11.352], [-0.361, 2.663, -11.384], [-4.317, 2.857, -10.087], [-10.123, 7.358, -10.027], [-7.53, 4.819, -9.876], [-3.961, 5.151, -9.727], [-0.02, 0.106, -9.514], [-1.775, 1.7, -9.607], [-2.005, 6.607, -9.475], [0.139, 5.705, -9.458], [-5.871, 6.474, -9.389], [-9.636, 8.226, -7.817], [-7.751, 3.953, -7.69], [-7.679, 9.51, -7.684], [-5.826, 8.061, -7.668], [-1.968, 8.081, -7.639], [0.089, 4.243, -7.601], [-3.833, 3.958, -7.673], [-1.794, 2.853, -7.593], [-5.812, 6.757, -5.74], [-1.936, 6.755, -5.722], [-9.619, 6.828, -5.852], [-1.856, 1.39, -5.755], [-7.737, 5.402, -5.808], [-3.883, 5.416, -5.792], [-11.513, 5.426, -5.765], [0.048, 5.515, -5.688], [-7.693, 4.08, -3.846], [-3.846, 4.08, -3.846], [-7.693, 9.519, -3.846], [0.0, 4.08, -3.846], [-5.77, 8.159, -3.846], [-5.77, 2.72, -3.846], [-9.616, 8.159, -3.846], [-1.923, 2.72, -3.846], [-5.77, 6.8, -1.923], [-1.923, 6.8, -1.923], [-9.616, 6.8, -1.923], [-1.923, 1.36, -1.923], [-7.693, 5.44, -1.923], [-3.846, 5.44, -1.923], [-11.539, 5.44, -1.923], [0.0, 5.44, -1.923], [-7.693, 4.08, 0.0], [-3.846, 4.08, 0.0], [-7.693, 9.519, 0.0], [0.0, 4.08, 0.0], [-5.77, 8.159, 0.0], [-5.77, 2.72, 0.0], [-9.616, 8.159, 0.0], [-1.923, 2.72, 0.0], [-5.77, 6.8, 1.923], [-1.923, 6.8, 1.923], [-9.616, 6.8, 1.923], [-1.923, 1.36, 1.923], [-7.693, 5.44, 1.923], [-3.846, 5.44, 1.923], [-11.539, 5.44, 1.923], [0.0, 5.44, 1.923], [-7.693, 4.08, 3.846], [-3.846, 4.08, 3.846], [-7.693, 9.519, 3.846], [0.0, 4.08, 3.846], [-5.77, 8.159, 3.846], [-5.77, 2.72, 3.846], [-9.616, 8.159, 3.846], [-1.923, 2.72, 3.846], [-5.758, 6.789, 5.774], [-1.928, 6.846, 5.768], [-9.688, 6.772, 5.759], [-1.913, 1.377, 5.816], [-7.735, 5.487, 5.741], [-3.813, 5.442, 5.785], [-11.59, 5.38, 5.764], [-0.003, 5.475, 5.737], [-5.877, 2.927, 7.574], [0.066, 4.126, 7.661], [-3.84, 4.158, 7.764], [-7.816, 4.236, 7.713], [-7.777, 9.32, 7.605], [-9.716, 8.007, 7.754], [-5.755, 8.132, 7.702], [-1.783, 2.637, 7.843], [0.192, 5.884, 9.231], [0.172, 2.128, 9.311], [-1.95, 6.943, 9.396], [-3.347, 2.669, 9.483], [-11.739, 5.364, 9.378], [-7.678, 5.596, 9.684], [-3.844, 5.402, 9.86], [-5.728, 6.923, 9.733], [-9.582, 7.094, 10.599], [-1.499, 2.539, 10.834], [1.808, 4.898, 10.841], [-6.604, 9.482, 10.883], [-3.533, 8.976, 10.937], [-0.926, 4.971, 11.064], [-4.915, 3.107, 11.055], [-8.727, 5.31, 11.724], [-5.81, 5.168, 11.47], [-2.572, 6.94, 11.639], [-2.974, 4.198, 11.67], [-0.152, 0.695, 11.644], [0.583, 6.756, 11.729], [-8.461, 8.608, 11.79], [-5.322, 7.871, 11.727], [0.494, 3.254, 11.687], [-1.485, 2.415, 13.195], [-6.64, 9.652, 13.218], [-1.152, 5.456, 13.232], [-7.05, 6.632, 13.241], [1.864, 4.911, 13.176], [-4.157, 6.006, 13.274], [-3.636, 8.986, 13.239], [1.603, 1.656, 13.221], [-4.571, 2.99, 13.273], [-8.744, 5.381, 13.762], [-5.828, 4.821, 13.681], [-2.425, 7.208, 13.75], [-0.201, 0.575, 13.708], [-2.852, 4.208, 13.769], [0.598, 6.637, 13.746], [-8.311, 8.41, 13.767], [0.231, 3.591, 13.715], [-5.358, 7.802, 13.765], [-5.607, 6.298, 14.719], [-6.029, 3.301, 14.706], [-2.639, 5.72, 14.712], [0.019, 2.08, 14.644], [3.383, 4.514, 14.666], [-3.006, 2.684, 14.689], [-5.143, 9.325, 14.716], [0.386, 5.104, 14.674], [-8.517, 6.897, 14.715], [-0.9, 6.92, 15.287], [-1.305, 3.908, 15.242], [2.126, 6.32, 15.237], [-3.887, 7.529, 15.305], [-4.342, 4.506, 15.288], [-6.834, 8.115, 15.286], [-7.276, 5.093, 15.294], [1.707, 3.293, 15.23], [-10.264, 5.692, 15.266], [0.402, 5.108, 16.72], [-0.015, 2.09, 16.708], [3.404, 4.495, 16.725], [-2.602, 5.698, 16.762], [-3.016, 2.686, 16.738], [-5.582, 6.305, 16.774], [-6.021, 3.289, 16.766], [-8.553, 6.892, 16.753], [-5.147, 9.323, 16.763], [-0.884, 6.911, 17.326], [-1.317, 3.9, 17.302], [2.112, 6.321, 17.291], [-3.88, 7.52, 17.354], [-4.312, 4.496, 17.343], [-6.852, 8.129, 17.335], [-7.288, 5.096, 17.346], [1.691, 3.298, 17.29], [-10.279, 5.707, 17.313], [-1.093, 5.398, 18.253], [-1.516, 2.382, 18.23], [1.9, 4.808, 18.223], [-4.091, 6.002, 18.286], [-4.513, 2.977, 18.262], [-7.068, 6.618, 18.27], [-3.662, 9.03, 18.291], [1.469, 1.793, 18.223], [-6.651, 9.644, 18.258], [-2.384, 7.218, 18.847], [-2.815, 4.192, 18.835], [0.61, 6.599, 18.818], [-5.361, 7.817, 18.86], [-5.801, 4.781, 18.863], [-8.353, 8.442, 18.814], [-8.787, 5.418, 18.835], [0.183, 3.599, 18.802], [-0.241, 0.576, 18.803], [-1.103, 5.402, 20.317], [-1.538, 2.396, 20.28], [1.899, 4.813, 20.284], [-4.094, 5.999, 20.343], [-4.505, 2.951, 20.32], [-7.064, 6.647, 20.307], [-3.689, 9.059, 20.354], [1.461, 1.805, 20.265], [-6.629, 9.626, 20.32]]}}, {"contact_face": "(001)", "contact_strains_percent": [1.3, -3.1], "area_angstrom2": 83.7, "formula": "B73Ni83Si104", "electron_barrier_eV": 0.46, "hole_barrier_eV": 0.65, "interface_energy_J_per_m2": 0.85, "rough_electron_barriers_at_the_semiconductors_upper_and_lower_faces_from_the_field_in_its_middle_eV": [0.56, 0.37], "k_mesh": [4, 4, 1], "largest_force_eV_per_angstrom": 0.089, "relaxation_settled": true, "thickest_mixed_layer_angstrom": 1.2, "contact_atoms": 156, "contact_atoms_over_3.6_angstrom_from_the_semiconductors": 98, "structure_from_the_learned_potential": {"lattice_angstrom": [[7.693, 0.0, 0.0], [0.0, 10.879, 0.0], [2.432, 3.952, 39.681]], "species": ["Ni", "B", "B", "B", "Ni", "Ni", "B", "B", "Ni", "Ni", "B", "Ni", "B", "Ni", "B", "Ni", "Ni", "Ni", "Ni", "Ni", "B", "B", "Ni", "B", "B", "Ni", "Ni", "Ni", "B", "B", "B", "B", "Ni", "Ni", "B", "Ni", "B", "Ni", "Ni", "B", "Ni", "Ni", "Ni", "B", "B", "Ni", "Si", "Si", "Si", "Si", "Si", "Si", "Si", "Si", "Si", "Si", "Si", "Si", "Si", "Si", "Si", "Si", "Si", "Si", "Si", "Si", "Si", "Si", "Si", "Si", "Si", "Si", "Si", "Si", "Si", "Si", "Si", "Si", "Si", "Si", "Si", "Si", "Si", "Si", "Si", "Si", "Si", "Si", "Si", "Si", "Si", "Si", "Si", "Si", "Si", "Si", "Si", "Si", "Si", "Si", "Si", "Si", "Si", "Si", "Si", "Si", "Si", "Si", "Si", "Si", "Si", "Si", "Si", "Si", "Si", "Si", "Si", "Si", "Si", "Si", "Si", "Si", "Si", "Si", "Si", "Si", "Si", "Si", "Si", "Si", "Si", "Si", "Si", "Si", "Si", "Si", "Si", "Si", "Si", "Si", "Si", "Si", "Ni", "Si", "Si", "Si", "Si", "Si", "Si", "Si", "Si", "Ni", "B", "B", "B", "Ni", "Ni", "Ni", "Ni", "Ni", "B", "Ni", "Ni", "Ni", "B", "B", "B", "B", "Ni", "B", "B", "B", "Ni", "Ni", "Ni", "Ni", "Ni", "B", "Ni", "Ni", "Ni", "Ni", "Ni", "B", "Ni", "B", "B", "B", "B", "B", "B", "Ni", "Ni", "Ni", "Ni", "B", "B", "B", "B", "B", "B", "B", "B", "B", "Ni", "Ni", "Ni", "Ni", "Ni", "Ni", "Ni", "Ni", "Ni", "Ni", "Ni", "Ni", "Ni", "Ni", "Ni", "Ni", "B", "B", "B", "B", "B", "B", "B", "B", "B", "B", "B", "B", "B", "B", "B", "B", "Ni", "Ni", "Ni", "Ni", "Ni", "Ni", "Ni", "Ni", "Ni", "Ni", "Ni", "Ni", "Ni", "Ni", "Ni", "Ni", "B", "B", "B", "B", "B", "B", "B", "B"], "cartesian_positions_angstrom": [[4.435, 6.235, -16.226], [3.462, 4.275, -16.185], [7.318, 4.271, -16.185], [6.354, 7.005, -16.18], [5.364, 3.488, -16.188], [0.59, 6.229, -16.198], [2.496, 7.029, -16.162], [5.391, 9.717, -16.096], [1.561, 3.471, -16.138], [3.455, 8.946, -16.107], [4.419, 1.554, -16.071], [7.319, 8.939, -16.095], [1.531, 9.738, -16.054], [6.336, 0.745, -16.031], [0.565, 1.55, -16.023], [2.471, 0.788, -16.006], [7.239, 2.795, -14.781], [2.497, 5.498, -14.783], [6.342, 5.387, -14.788], [5.388, 8.131, -14.712], [4.422, 4.667, -14.728], [0.578, 4.661, -14.7], [4.371, 10.802, -14.636], [7.3, 7.297, -14.672], [3.461, 7.352, -14.678], [1.551, 8.103, -14.652], [3.435, 2.72, -14.614], [0.546, -0.029, -14.554], [5.362, 1.924, -14.549], [6.324, 9.978, -14.526], [2.453, 10.013, -14.506], [1.416, 2.006, -14.435], [4.431, 6.253, -13.357], [0.539, 6.092, -13.296], [3.463, 4.492, -13.293], [1.636, 3.781, -13.272], [6.389, 6.739, -13.216], [5.352, 3.662, -13.149], [3.534, 8.695, -13.082], [4.397, 1.596, -13.077], [2.476, 0.758, -13.071], [6.156, 0.523, -13.055], [7.367, 8.624, -13.028], [5.491, 9.502, -12.954], [1.673, 9.569, -12.939], [0.27, 2.0, -12.577], [1.762, 7.624, -12.097], [7.502, 4.27, -11.979], [4.181, 10.696, -11.899], [0.355, 10.692, -11.889], [5.398, 7.77, -11.831], [5.931, 2.265, -11.512], [3.813, 3.935, -11.413], [2.127, 2.316, -11.397], [7.597, 5.371, -9.803], [1.824, 6.768, -9.818], [5.696, 6.8, -9.687], [3.779, 5.439, -9.616], [3.955, 0.059, -9.544], [0.087, 0.021, -9.535], [5.87, 1.378, -9.381], [1.999, 1.326, -9.332], [1.924, 8.091, -7.81], [7.691, 4.149, -7.737], [5.78, 8.111, -7.729], [3.839, 4.14, -7.647], [3.86, 9.443, -7.744], [0.018, 9.444, -7.721], [5.782, 2.814, -7.585], [1.925, 2.804, -7.575], [5.784, 6.804, -5.768], [5.768, 1.344, -5.754], [1.932, 6.821, -5.8], [1.917, 1.346, -5.742], [-0.001, -0.029, -5.796], [0.015, 5.462, -5.778], [3.839, -0.029, -5.806], [3.852, 5.476, -5.737], [0.0, 9.519, -3.846], [0.0, 4.08, -3.846], [3.846, 9.519, -3.846], [3.846, 4.08, -3.846], [1.923, 2.72, -3.846], [1.923, 8.159, -3.846], [5.77, 2.72, -3.846], [5.77, 8.159, -3.846], [1.923, 1.36, -1.923], [1.923, 6.8, -1.923], [5.77, 1.36, -1.923], [5.77, 6.8, -1.923], [3.846, 5.44, -1.923], [3.846, 0.0, -1.923], [0.0, 5.44, -1.923], [0.0, 0.0, -1.923], [3.846, 4.08, 0.0], [3.846, 9.519, 0.0], [0.0, 4.08, 0.0], [0.0, 9.519, 0.0], [5.77, 8.159, 0.0], [5.77, 2.72, 0.0], [1.923, 8.159, 0.0], [1.923, 2.72, 0.0], [5.77, 6.8, 1.923], [5.77, 1.36, 1.923], [1.923, 6.8, 1.923], [1.923, 1.36, 1.923], [0.0, 0.0, 1.923], [0.0, 5.44, 1.923], [3.846, 0.0, 1.923], [3.846, 5.44, 1.923], [0.0, 9.519, 3.846], [0.0, 4.08, 3.846], [3.846, 9.519, 3.846], [3.846, 4.08, 3.846], [1.923, 2.72, 3.846], [1.923, 8.159, 3.846], [5.77, 2.72, 3.846], [5.77, 8.159, 3.846], [1.923, 1.338, 5.771], [1.9, 6.805, 5.749], [5.792, 1.349, 5.77], [5.757, 6.794, 5.753], [3.822, 5.451, 5.76], [3.863, -0.004, 5.79], [-0.014, 5.434, 5.787], [0.005, -0.031, 5.801], [1.934, 8.179, 7.652], [5.758, 2.739, 7.666], [3.836, 4.044, 7.647], [5.772, 8.133, 7.68], [1.897, 2.708, 7.681], [0.011, 4.077, 7.729], [3.847, 9.511, 7.729], [7.66, 9.528, 7.786], [2.152, 6.709, 9.452], [5.847, 6.656, 9.506], [3.676, 0.04, 9.63], [1.768, 1.406, 9.632], [5.536, 1.527, 9.662], [0.21, 5.417, 9.676], [4.002, 5.192, 9.685], [7.445, 0.094, 9.689], [4.078, 3.2, 10.998], [1.982, 7.95, 11.397], [5.681, 7.845, 11.478], [7.016, 9.97, 11.817], [1.979, 2.348, 11.813], [3.237, 10.181, 11.838], [0.951, 4.623, 11.855], [5.891, 2.283, 11.984], [4.832, 4.832, 12.247], [0.008, 7.771, 12.345], [5.843, 0.43, 12.985], [2.034, 0.63, 12.998], [3.105, 8.396, 13.026], [1.247, 9.652, 13.019], [4.962, 9.323, 13.064], [3.959, 1.392, 13.085], [0.102, 1.342, 13.118], [2.94, 4.028, 13.162], [0.035, 5.905, 13.181], [6.858, 3.996, 13.2], [1.985, 6.51, 13.212], [5.819, 6.575, 13.312], [2.028, 8.242, 14.492], [4.955, 0.11, 14.495], [1.112, 0.144, 14.516], [3.938, 2.847, 14.547], [6.861, 10.145, 14.531], [0.108, 2.811, 14.575], [3.009, 5.482, 14.587], [5.898, 8.19, 14.579], [5.871, 2.047, 14.595], [3.045, 10.194, 14.584], [2.037, 2.056, 14.622], [3.937, 7.436, 14.659], [4.889, 4.688, 14.684], [6.839, 5.473, 14.687], [1.062, 4.701, 14.721], [0.121, 7.418, 14.761], [1.064, 9.411, 16.014], [0.093, 1.214, 16.046], [3.955, 1.219, 16.045], [5.875, 0.426, 16.03], [4.906, 9.397, 16.047], [4.896, 3.136, 16.067], [6.826, 8.622, 16.056], [2.029, 0.444, 16.048], [2.96, 8.601, 16.05], [3.933, 5.868, 16.085], [1.055, 3.138, 16.087], [5.84, 6.656, 16.113], [2.026, 6.649, 16.125], [2.969, 3.927, 16.12], [6.815, 3.911, 16.127], [0.093, 5.863, 16.156], [6.843, 5.514, 17.615], [0.127, 2.784, 17.585], [3.007, 5.519, 17.594], [5.882, 8.259, 17.558], [1.086, 0.083, 17.548], [3.974, 2.788, 17.575], [2.037, 8.259, 17.554], [4.934, 0.084, 17.547], [4.926, 4.726, 17.591], [5.897, 1.997, 17.563], [1.085, 4.723, 17.615], [3.964, 7.467, 17.566], [6.86, 10.18, 17.542], [2.054, 1.999, 17.57], [0.118, 7.471, 17.576], [3.01, 10.178, 17.545], [2.014, 6.653, 19.075], [2.976, 3.93, 19.084], [5.856, 6.652, 19.076], [1.052, 9.38, 19.05], [3.938, 1.22, 19.06], [6.816, 3.929, 19.084], [4.896, 9.382, 19.048], [0.089, 1.217, 19.06], [0.091, 5.861, 19.095], [1.05, 3.14, 19.082], [3.935, 5.859, 19.087], [6.822, 8.589, 19.054], [2.015, 0.428, 19.05], [4.895, 3.142, 19.077], [2.976, 8.586, 19.053], [5.859, 0.431, 19.05], [6.856, 5.505, 20.587], [0.12, 2.809, 20.583], [3.012, 5.509, 20.592], [5.89, 8.234, 20.539], [1.085, 0.09, 20.54], [3.966, 2.816, 20.586], [2.05, 8.228, 20.543], [4.928, 0.094, 20.544], [4.931, 4.722, 20.594], [5.89, 2.032, 20.574], [1.09, 4.719, 20.594], [3.975, 7.434, 20.563], [6.856, 10.181, 20.541], [2.048, 2.027, 20.571], [0.128, 7.437, 20.559], [3.014, 10.177, 20.541], [2.023, 6.618, 22.075], [2.974, 3.945, 22.124], [5.86, 6.619, 22.073], [1.062, 9.37, 22.007], [3.934, 1.246, 22.05], [6.812, 3.942, 22.114], [4.903, 9.368, 22.02], [0.09, 1.237, 22.043], [0.095, 5.833, 22.092], [1.05, 3.153, 22.09], [3.945, 5.834, 22.112], [6.827, 8.576, 22.011], [2.018, 0.443, 22.025], [4.886, 3.166, 22.105], [2.99, 8.571, 22.025], [5.853, 0.452, 22.029]]}, "structure_relaxed_in_r2scan": {"lattice_angstrom": [[7.693, 0.0, 0.0], [0.0, 10.879, 0.0], [2.442, 3.963, 39.679]], "species": ["Ni", "B", "B", "B", "Ni", "Ni", "B", "B", "Ni", "Ni", "B", "Ni", "B", "Ni", "B", "Ni", "Ni", "Ni", "Ni", "Ni", "B", "B", "Ni", "B", "B", "Ni", "Ni", "Ni", "B", "B", "B", "B", "Ni", "Ni", "B", "Ni", "B", "Ni", "Ni", "B", "Ni", "Ni", "Ni", "B", "B", "Ni", "Si", "Si", "Si", "Si", "Si", "Si", "Si", "Si", "Si", "Si", "Si", "Si", "Si", "Si", "Si", "Si", "Si", "Si", "Si", "Si", "Si", "Si", "Si", "Si", "Si", "Si", "Si", "Si", "Si", "Si", "Si", "Si", "Si", "Si", "Si", "Si", "Si", "Si", "Si", "Si", "Si", "Si", "Si", "Si", "Si", "Si", "Si", "Si", "Si", "Si", "Si", "Si", "Si", "Si", "Si", "Si", "Si", "Si", "Si", "Si", "Si", "Si", "Si", "Si", "Si", "Si", "Si", "Si", "Si", "Si", "Si", "Si", "Si", "Si", "Si", "Si", "Si", "Si", "Si", "Si", "Si", "Si", "Si", "Si", "Si", "Si", "Si", "Si", "Si", "Si", "Si", "Si", "Si", "Si", "Si", "Si", "Ni", "Si", "Si", "Si", "Si", "Si", "Si", "Si", "Si", "Ni", "B", "B", "B", "Ni", "Ni", "Ni", "Ni", "Ni", "B", "Ni", "Ni", "Ni", "B", "B", "B", "B", "Ni", "B", "B", "B", "Ni", "Ni", "Ni", "Ni", "Ni", "B", "Ni", "Ni", "Ni", "Ni", "Ni", "B", "Ni", "B", "B", "B", "B", "B", "B", "Ni", "Ni", "Ni", "Ni", "B", "B", "B", "B", "B", "B", "B", "B", "B", "Ni", "Ni", "Ni", "Ni", "Ni", "Ni", "Ni", "Ni", "Ni", "Ni", "Ni", "Ni", "Ni", "Ni", "Ni", "Ni", "B", "B", "B", "B", "B", "B", "B", "B", "B", "B", "B", "B", "B", "B", "B", "B", "Ni", "Ni", "Ni", "Ni", "Ni", "Ni", "Ni", "Ni", "Ni", "Ni", "Ni", "Ni", "Ni", "Ni", "Ni", "Ni", "B", "B", "B", "B", "B", "B", "B", "B"], "cartesian_positions_angstrom": [[4.444, 6.25, -16.185], [3.466, 4.278, -16.167], [7.318, 4.263, -16.154], [6.354, 7.006, -16.169], [5.373, 3.493, -16.152], [0.593, 6.222, -16.171], [2.496, 7.037, -16.163], [5.396, 9.721, -16.098], [1.56, 3.486, -16.118], [3.469, 8.947, -16.103], [4.418, 1.553, -16.065], [7.322, 8.948, -16.099], [1.527, 9.743, -16.065], [6.343, 0.749, -16.043], [0.57, 1.557, -16.012], [2.48, 0.795, -16.004], [7.215, 2.763, -14.744], [2.488, 5.498, -14.771], [6.332, 5.381, -14.725], [5.392, 8.143, -14.697], [4.408, 4.683, -14.714], [0.565, 4.644, -14.666], [4.378, 10.794, -14.618], [7.292, 7.29, -14.671], [3.46, 7.355, -14.669], [1.545, 8.109, -14.661], [3.412, 2.723, -14.586], [0.551, -0.028, -14.551], [5.336, 1.914, -14.553], [6.341, 9.996, -14.536], [2.452, 10.009, -14.538], [1.426, 2.008, -14.429], [4.416, 6.289, -13.308], [0.546, 6.125, -13.276], [3.467, 4.519, -13.283], [1.647, 3.826, -13.209], [6.381, 6.76, -13.212], [5.332, 3.661, -13.119], [3.566, 8.746, -13.069], [4.379, 1.608, -13.065], [2.511, 0.711, -13.069], [6.139, 0.562, -13.049], [7.403, 8.568, -12.987], [5.546, 9.514, -12.972], [1.658, 9.556, -12.981], [0.343, 1.966, -12.574], [1.857, 7.598, -12.129], [7.444, 4.272, -12.036], [4.214, 10.685, -11.891], [0.32, 10.659, -11.912], [5.4, 7.798, -11.825], [6.019, 2.282, -11.518], [3.774, 3.924, -11.427], [2.173, 2.264, -11.413], [7.583, 5.37, -9.847], [1.827, 6.759, -9.838], [5.681, 6.81, -9.688], [3.782, 5.425, -9.629], [3.946, 0.049, -9.54], [0.054, -0.011, -9.551], [5.847, 1.389, -9.389], [1.966, 1.306, -9.338], [1.915, 8.078, -7.818], [7.681, 4.166, -7.757], [5.769, 8.1, -7.719], [3.833, 4.132, -7.659], [3.852, 9.434, -7.738], [0.005, 9.435, -7.719], [5.782, 2.817, -7.588], [1.91, 2.804, -7.591], [5.777, 6.796, -5.763], [5.766, 1.344, -5.758], [1.926, 6.819, -5.8], [1.908, 1.352, -5.75], [-0.003, -0.032, -5.8], [0.012, 5.456, -5.782], [3.832, -0.026, -5.812], [3.845, 5.467, -5.743], [0.0, 9.519, -3.846], [0.0, 4.08, -3.846], [3.846, 9.519, -3.846], [3.846, 4.08, -3.846], [1.923, 2.72, -3.846], [1.923, 8.159, -3.846], [5.77, 2.72, -3.846], [5.77, 8.159, -3.846], [1.923, 1.36, -1.923], [1.923, 6.8, -1.923], [5.77, 1.36, -1.923], [5.77, 6.8, -1.923], [3.846, 5.44, -1.923], [3.846, 0.0, -1.923], [0.0, 5.44, -1.923], [0.0, 0.0, -1.923], [3.846, 4.08, 0.0], [3.846, 9.519, 0.0], [0.0, 4.08, 0.0], [0.0, 9.519, 0.0], [5.77, 8.159, 0.0], [5.77, 2.72, 0.0], [1.923, 8.159, 0.0], [1.923, 2.72, 0.0], [5.77, 6.8, 1.923], [5.77, 1.36, 1.923], [1.923, 6.8, 1.923], [1.923, 1.36, 1.923], [0.0, 0.0, 1.923], [0.0, 5.44, 1.923], [3.846, 0.0, 1.923], [3.846, 5.44, 1.923], [0.0, 9.519, 3.846], [0.0, 4.08, 3.846], [3.846, 9.519, 3.846], [3.846, 4.08, 3.846], [1.923, 2.72, 3.846], [1.923, 8.159, 3.846], [5.77, 2.72, 3.846], [5.77, 8.159, 3.846], [1.922, 1.339, 5.77], [1.898, 6.813, 5.754], [5.795, 1.353, 5.773], [5.76, 6.799, 5.747], [3.822, 5.459, 5.755], [3.866, 0.002, 5.786], [-0.014, 5.436, 5.787], [0.007, -0.031, 5.802], [1.942, 8.188, 7.659], [5.753, 2.741, 7.671], [3.829, 4.053, 7.631], [5.783, 8.142, 7.666], [1.898, 2.712, 7.675], [0.009, 4.082, 7.731], [3.857, 9.516, 7.723], [7.671, 9.539, 7.789], [2.155, 6.726, 9.464], [5.836, 6.646, 9.465], [3.681, 0.029, 9.633], [1.787, 1.424, 9.637], [5.535, 1.538, 9.677], [0.219, 5.421, 9.681], [3.999, 5.191, 9.676], [7.451, 0.108, 9.699], [4.044, 3.182, 10.975], [1.896, 7.953, 11.421], [5.682, 7.787, 11.451], [7.012, 9.983, 11.816], [1.965, 2.358, 11.847], [3.259, 10.181, 11.858], [0.932, 4.606, 11.87], [5.846, 2.287, 12.014], [4.815, 4.833, 12.224], [-0.061, 7.837, 12.422], [5.833, 0.417, 12.993], [2.041, 0.625, 13.007], [3.097, 8.385, 13.014], [1.266, 9.667, 12.99], [4.981, 9.27, 13.046], [3.941, 1.374, 13.095], [0.098, 1.317, 13.095], [2.937, 4.03, 13.157], [0.021, 5.912, 13.171], [6.836, 3.991, 13.19], [1.95, 6.538, 13.22], [5.785, 6.571, 13.309], [2.036, 8.258, 14.506], [4.972, 0.102, 14.505], [1.123, 0.133, 14.526], [3.945, 2.844, 14.552], [6.874, 10.137, 14.522], [0.117, 2.808, 14.566], [3.031, 5.498, 14.571], [5.91, 8.192, 14.591], [5.879, 2.044, 14.572], [3.051, 10.178, 14.574], [2.036, 2.05, 14.612], [3.945, 7.458, 14.67], [4.895, 4.683, 14.672], [6.85, 5.482, 14.677], [1.067, 4.699, 14.69], [0.133, 7.426, 14.776], [1.052, 9.404, 16.035], [0.089, 1.212, 16.039], [3.946, 1.207, 16.043], [5.877, 0.418, 16.033], [4.9, 9.387, 16.068], [4.896, 3.122, 16.071], [6.824, 8.622, 16.076], [2.033, 0.429, 16.05], [2.957, 8.6, 16.057], [3.93, 5.863, 16.084], [1.056, 3.142, 16.087], [5.829, 6.65, 16.112], [2.028, 6.633, 16.11], [2.965, 3.923, 16.092], [6.808, 3.894, 16.105], [0.085, 5.846, 16.146], [6.848, 5.516, 17.611], [0.14, 2.793, 17.575], [3.018, 5.526, 17.589], [5.893, 8.259, 17.567], [1.091, 0.088, 17.551], [3.983, 2.789, 17.566], [2.049, 8.261, 17.557], [4.944, 0.087, 17.542], [4.942, 4.73, 17.596], [5.917, 2.002, 17.574], [1.107, 4.739, 17.607], [3.977, 7.474, 17.58], [6.88, 10.187, 17.563], [2.072, 2.0, 17.573], [0.142, 7.478, 17.582], [3.021, 10.186, 17.578], [2.012, 6.648, 19.087], [2.975, 3.925, 19.077], [5.854, 6.642, 19.089], [1.052, 9.37, 19.068], [3.94, 1.217, 19.076], [6.812, 3.921, 19.089], [4.895, 9.373, 19.068], [0.088, 1.218, 19.076], [0.093, 5.86, 19.086], [1.054, 3.143, 19.072], [3.936, 5.858, 19.081], [6.821, 8.581, 19.06], [2.014, 0.429, 19.053], [4.897, 3.141, 19.068], [2.974, 8.582, 19.062], [5.859, 0.427, 19.049], [6.863, 5.513, 20.587], [0.128, 2.816, 20.585], [3.02, 5.518, 20.596], [5.899, 8.234, 20.559], [1.093, 0.089, 20.556], [3.971, 2.82, 20.586], [2.059, 8.228, 20.566], [4.937, 0.092, 20.556], [4.936, 4.731, 20.586], [5.892, 2.031, 20.57], [1.099, 4.732, 20.583], [3.983, 7.441, 20.557], [6.869, 10.184, 20.542], [2.053, 2.027, 20.559], [0.141, 7.444, 20.561], [3.022, 10.178, 20.549], [2.013, 6.613, 22.084], [2.967, 3.946, 22.091], [5.852, 6.612, 22.08], [1.052, 9.357, 22.017], [3.927, 1.24, 22.033], [6.802, 3.944, 22.093], [4.894, 9.36, 22.033], [0.08, 1.233, 22.039], [0.095, 5.843, 22.098], [1.053, 3.158, 22.087], [3.942, 5.842, 22.121], [6.83, 8.568, 22.027], [2.02, 0.436, 22.04], [4.888, 3.169, 22.107], [2.987, 8.565, 22.045], [5.858, 0.442, 22.038]]}}], "notes_on_the_results": {"notes": ["in 1 of its 4 cells the two crystals have mixed, so the interface isn't abrupt: the barrier there is that of the mixed layer found, and not of the contact's own crystal and face, and the interface energy includes the heat of that reaction, as far as this thin cell and short search let it go", "the search could add or remove atoms at the chemical potentials given, as if from a reservoir, and the interface energy includes what that gained; had the two crystals been their only source, with pure elements left over, the same cells would give 0.83 J/m², or less if those elements reacted in turn"]}, "run_times": ["structure search with the learned potential PET-MAD, 9 runs (128 to 260 atoms): 627 to 1,948 s each on 16 vCPUs (AMD EPYC).", "r²SCAN relaxation in our DFT code, 4 runs (200 to 260 atoms): 225 to 857 s each on 16 vCPUs (AMD EPYC, Intel Xeon).", "r²SCAN single point in our DFT code (234 atoms): 566 s on 60 vCPUs (AMD EPYC).", "r²SCAN single point in our DFT code, 2 runs (200 to 231 atoms): 152 to 201 s each on 16 vCPUs (AMD EPYC).", "r²SCAN single point in our DFT code (260 atoms): 256 s on 60 vCPUs (AMD EPYC)."]}